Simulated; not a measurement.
{"defect": "Ga in place of Si", "place": "3.7 Å into the amorphous SiO₂ from interface 1, the metal face, (0001), of Al₀.₂₅Ga₀.₇₅N under SiO₂", "stack": "SiO₂ on the polar faces of Al₀.₂₅Ga₀.₇₅N", "series": ["Ga on the Si site of amorphous SiO₂ in a stack of SiO₂ on the polar faces of Al₀.₂₅Ga₀.₇₅N, by its depth at interface 1, the metal face, (0001), of Al₀.₂₅Ga₀.₇₅N under SiO₂"], "model": "The clean cell has 266 atoms and is 11.5 × 11.5 Å in the plane. It repeats 12 Å of Al₀.₂₅Ga₀.₇₅N and 13 Å of amorphous SiO₂, with no vacuum. In the plane the Al₀.₂₅Ga₀.₇₅N has r²SCAN's lattice constant of GaN (a = 3.184 Å). About a quarter of each plane's cations are Al, at random, but its band edges are an ordered alloy's. The film is one small, fully bonded network of about 2.3 g/cm³, which stands in for the glass. Interface 1 has nine Ga–O and three Al–O bonds to the film. Interface 2 has seven N–Si and four N–Ga bonds to the film, with four Ga atoms in the film beside it. Both faces' bonding was chosen by counting electrons, to fill every bond and to offset the crystal's polarisation. The cell has one threefold Al atom and three threefold O atoms. The cell began with the bonds of a model of SiO₂ on the polar faces of GaN. That is one of 48 networks that were annealed by switching bonds under a model of springs, with six H atoms on chosen sorts of site. The learned potential PET-MAD relaxed the lowest, and r²SCAN chose among eight for a low energy, a clean gap, a small field in the channel and a usual density. The cell was aged until 47 anneals and pushes with PET-MAD proposed nothing that r²SCAN put 0.01 eV lower. r²SCAN then relaxed its atoms and its period. A real interface has many local structures, and this is only one.", "method": "Plane-wave PAW DFT in our DFT code, with waves that fade out about a cutoff of 510 eV and end at 561, the one k-point (¼, ¼, ¼) and 0.01 eV of Gaussian smearing. The meta-GGA r²SCAN and the screened hybrid HSE06 each relaxed all the atoms, at a fixed lattice. The learned potential PET-MAD, which knows no charge, relaxed 92 starts near this site and proposed 22 forms. Rough neutral single points, and then the relaxed states' orbitals, suggested which charges could be stable with the Fermi level between about -1.0 and 5.3 eV on HSE06's scale below. No charge past ±4 was tried, nor past ±2 in a cell that differs from the clean one only by an O atom or an added H. r²SCAN relaxed the likeliest forms, and some that were built by rule, with the charge 0 or −1. In each charge that it held, it also relaxed any new form among the lowest two that another learned potential found from those forms and 32 or more distortions. That search had two rounds, whose starts and forms are counted together, repeats included. The second had more and other distortions, and handed up to twice as many forms to r²SCAN. HSE06 relaxed the lowest of them and further starts, with the charge −1. Each charge's lowest state was then solved again, in every functional, with a free spin and a search for lower electronic states. A charge counts only if it stays at the defect. Its periodic images are removed by this study's own solution of Komsa and Pasquarello's model, with a Gaussian charge and a fitted dipole between layers of calculated permittivity, lined up at the far atoms. As a check, HSE06 relaxed each state again in a cell of twice the area, without that search. A layer's band edges are calculated apart, in the same functional on a k-mesh, and lined up by the potential at its inner atoms. They are the bulk material's, and lack a thin layer's confinement, though a monolayer's are those of the lone sheet. A crystal's have r²SCAN's shift from spin–orbit coupling, which nothing else has, and a glass's lie in the tails of its bands. No energy has vibrations or temperature.", "known_errors": "Against 10 measured levels of dangling bonds at Si and SiC under SiO₂, HSE06 was 0.58 eV off on average (28% of the gap). That failed our check, as it did no better between like cases than predicting no change. On Si its +1/0 levels were on average 0.31 eV too low (28%), and its 0/−1 levels 0.13 eV too high (12%). On SiC those of a C adatom over a second-layer C, which may not be the measured centre, were 2.01 eV too high (62%). On the hollow site, which was tried afterwards, its +1/0 level was 0.43 eV too low (13%), and its 0/−1 level 0.92 eV too high (28%). Against 46 measured levels of main-group defects in bulk crystals, placed in the middle of such stacks' channels, HSE06 gave a value for 43, and was 0.13 eV off on average (7% of the gap). That missed our marks, but beat predicting no change between like cases. Against 24 measured levels of transition metals placed likewise, HSE06 was 0.18 eV off on average (13% of the gap). That passed our check. Against 9 measured levels in insulators, which are less surely assigned, HSE06 gave a value for 7, and was 0.54 eV off on average (8% of the insulator's calculated gap), mostly too low. That missed our marks, but beat predicting no change between like cases. Against 36 measured valence offsets at insulators, HSE06 was 0.73 eV off on average (36% of their size), mostly too low. That missed our marks, but beat predicting no change between like cases. HSE06's isotropic hyperfine couplings were a median of 22% from 9 measured ones. That missed our marks, but beat predicting no change between like cases. This stack's HSE06 barrier for holes from Al₀.₂₅Ga₀.₇₅N into amorphous SiO₂, at its (0001) face, is 2.27 eV (70%) under one laboratory's measurement. A 4×4 k-mesh moved r²SCAN's formation energies of seven defects by up to 0.03 eV (about 1%) in a stack on Si that is 12 Å wide, and a Si vacancy's by 0.18 eV (about 5%) in one of 11 Å. The search for forms had one round unless the method says two, and it can miss a lower one, above all in a glass. After one round, a harder search put some charge over 0.1 eV lower in r²SCAN in 18 of 70 random defects, by 0.55 eV on average (19% of those formation energies) and up to 1.3. After two, a third round did so in 8 of 50 others, by 0.47 eV on average (23% of those formation energies) and up to 1.0. A state with fewer than two unpaired electrons had our DFT code's light search for lower electronic states, and its standard one lowered none of 180 such states. In 139 defects, VASP's r²SCAN levels on the same structures differed by 0.02 eV on average (0.8% of the first layer's HSE06 gap).", "notes": ["Other charges were tried only in r²SCAN, which gave none that HSE06 took up. This cell can't show a shallow level.", "The defect may have further levels in its own layer's wider gap, since a charge whose orbital lies in the bands of Al₀.₂₅Ga₀.₇₅N can't be kept on it here."], "conventions": "Edges, levels and orbitals count from each functional's own valence edge of Al₀.₂₅Ga₀.₇₅N, where that layer comes nearest to the defect. A formation energy has the Fermi level there, and exchanges atoms with α-Ga and Si. A solid element has its r²SCAN structure, a dense k-mesh, and no spin unless it's Cr, Mn, Fe, Co or Ni. A hybrid's energy for a metal is a doubtful zero, as the program often warned there of an unstable state, and its search lowered Co and Ni by 0.1 to 0.3 eV an atom. Atoms keep their numbers in the clean stack. The near atoms' places count from the defect's centre, with z across the layers. Each is at its periodic image nearest that, so a bond may cross the cell's edge. An IAO charge is an atom's charge in our DFT code's intrinsic atomic orbitals.", "the_site_in_the_clean_stack_in_HSE06": {"atoms": [{"atom": "Si181", "bonds_angstrom": ["O 1.607", "O 1.609", "O 1.614", "O 1.634"], "bond_angles_degrees": [103.9, 109.2, 109.8, 110.2, 110.5, 113.1], "iao_charge": 1.85}]}, "band_edges_eV": {"HSE06": {"Al₀.₂₅Ga₀.₇₅N": {"valence": 0.0, "conduction": 3.72}, "amorphous SiO₂": {"valence": -1.01, "conduction": 6.46}}, "HISS": {"Al₀.₂₅Ga₀.₇₅N": {"valence": 0.0, "conduction": 4.6}, "amorphous SiO₂": {"valence": -1.26, "conduction": 7.28}}, "TASK": {"Al₀.₂₅Ga₀.₇₅N": {"valence": 0.0, "conduction": 3.68}, "amorphous SiO₂": {"valence": -0.91, "conduction": 7.59}}, "r²SCAN": {"Al₀.₂₅Ga₀.₇₅N": {"valence": 0.0, "conduction": 2.9}, "amorphous SiO₂": {"valence": -0.74, "conduction": 5.62}}, "G₀W₀ from HSE06, in the bulk crystal, on HSE06's scale, with no like correction to the defect's levels": {"known_error": "G₀W₀'s edges aren't shown to be better than the hybrids'. It has no vertex terms or vibrations, its gap of Si is 1.41 eV, or 26% over the 1.12 measured at room temperature, and a start from r²SCAN made seven crystals' gaps 6 to 15% narrower.", "Al₀.₂₅Ga₀.₇₅N": {"valence": -0.83, "conduction": 3.65}}}, "lowest held charges as the Fermi level rises through the gap of Al₀.₂₅Ga₀.₇₅N": {"HSE06": ["−1"], "HISS": ["−1"], "TASK": ["−1"], "r²SCAN": ["−1"]}, "charge_states": [{"charge": "−1", "formation_energy_eV": {"HSE06": 5.83, "HISS": 6.48, "r²SCAN": 5.22}, "in_HSE06": {"net_spin_moment_mu_B": 0, "atoms": [{"atom": "Ga267", "bonds_angstrom": {"O245": 1.741, "O265": 1.766, "O264": 1.775}, "bond_angles_degrees": [112.6, 120.2, 124.7], "iao_charge": 1.29}, {"atom": "Al144", "bonds_angstrom": {"O263": 1.793, "N132": 1.916, "N126": 1.935, "N131": 1.956}, "bond_angles_degrees": [102.7, 105.1, 106.1, 106.2, 108.8, 127.0], "iao_charge": 1.17, "iao_charge_in_the_clean_stack": 1.19}, {"atom": "O154", "bonds_angstrom": {"Si178": 1.61, "Ga142": 1.831}, "bond_angles_degrees": [128.4], "iao_charge": -0.87, "iao_charge_in_the_clean_stack": -0.86}], "new_bonds_angstrom": {"Al144–O263": 1.79, "O245–Ga267": 1.74, "O264–Ga267": 1.77, "O265–Ga267": 1.77}, "broken_bonds_angstrom": {"Al144–O154": 3.39}, "largest_move_of_a_host_atom_angstrom": {"within 5 Å": 1.63, "beyond": 1.64}, "included_correction_for_periodic_images_eV": 0.09, "near_atoms_angstrom": {"Ga267": [0.0, 0.0, 0.0], "O245": [-0.41, 1.64, -0.43], "O265": [1.56, -0.68, -0.47], "O264": [-1.03, -0.64, 1.3], "O261": [0.89, 0.3, -2.69], "Si204": [1.98, -0.66, -2.02], "Si190": [-0.77, -0.15, 2.81], "O231": [0.82, 0.14, 2.85], "Si191": [-0.9, 2.79, -1.39], "O263": [-1.89, -1.29, -2.5], "O211": [3.15, -0.2, 1.56], "O234": [-1.51, 1.28, 3.13], "Si194": [2.38, 0.47, 2.83], "O223": [-3.53, -1.47, -0.11], "O241": [2.05, -2.14, -2.63], "O151": [-1.0, 2.45, -2.99], "Si178": [-3.17, -1.91, -1.65], "Al144": [-1.5, -1.63, -4.21], "N132": [-1.03, 0.06, -5.0], "O154": [-4.46, -1.61, -2.56], "N131": [-0.19, -2.92, -4.88], "Ga142": [-4.52, -0.98, -4.28], "N126": [-3.15, -2.24, -5.0]}}, "change of HSE06's formation energy in a cell of twice the area, eV": 0.04, "higher_forms_without_the_electronic_search": {"r²SCAN": [{"eV_higher": 0.59, "net_spin_moment_mu_B": 0, "new_bonds_angstrom": {"O245–Ga267": 1.8, "O263–Ga267": 1.84, "O264–Ga267": 1.81, "O265–Ga267": 1.84}}, {"eV_higher": 1.08, "net_spin_moment_mu_B": 0, "new_bonds_angstrom": {"Al144–O261": 2.04, "Si204–O263": 1.73, "O245–Ga267": 1.77, "O263–Ga267": 2.12, "O264–Ga267": 1.78, "O265–Ga267": 1.82}, "broken_bonds_angstrom": {"Si204–O243": 3.88}}]}}], "to_add_to_HSE06's_formation_energies_eV": {"with Si from amorphous SiO₂ that is in equilibrium with the element O": -8.58}, "charges_tried_and_not_held": {"r²SCAN": {"0": "a hole lay in the stack's own filled states, wholly or in part"}}, "agreement_of_the_functionals": {"formation_energies_of_one_sign": "1 of 1"}, "run_times": ["r²SCAN relaxation in our DFT code (266 atoms): 43 s on 16 vCPUs (AMD EPYC).", "search of the defect's forms with the learned potential PET-MAD, 2 runs (266 atoms): 367 to 658 s each on 16 vCPUs (AMD EPYC).", "r²SCAN single point with a search for lower states in our DFT code (266 atoms): 146 s on 16 vCPUs (AMD EPYC).", "r²SCAN rough single points on the proposed forms in our DFT code, 6 runs (266 atoms): 81 to 201 s each on 16 vCPUs (AMD EPYC 9755, Intel Xeon 6975P-C).", "r²SCAN relaxation in our DFT code, 8 runs (266 atoms): 12 to 26 s each on one H100.", "relaxations with a learned potential, and not DFT, 2 runs (266 atoms): 7 to 8 s each on one shared H100.", "r²SCAN single point with a search for lower states in our DFT code (266 atoms): 12 s on one H100.", "HSE06 relaxation in our DFT code, 3 runs (266 to 532 atoms): 17 to 44 s each on one H100.", "HSE06 single point with a search for lower states in our DFT code (266 atoms): 35 s on one H200.", "HSE06 single point with a search for lower states in our DFT code (266 atoms): 38 s on one H100.", "HISS single point with a search for lower states in our DFT code, 2 runs (266 atoms): 52 to 73 s each on one H100.", "TASK single point with a search for lower states in our DFT code (266 atoms): 16 s on one H100.", "TASK single point with a search for lower states in our DFT code (266 atoms): 122 s on 16 vCPUs (AMD EPYC).", "HSE06 relaxation in our DFT code (532 atoms): 41 s on one H200."]}